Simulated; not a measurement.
{"formula": "Am6MoO12", "space_group": "R-3", "property": "plasma frequency and Fermi velocity", "method": {"name": "r²SCAN", "program": "The DFT code and BoltzTraP2 26.3.1", "known_error": "In our tests on 28 metals, its plasma frequencies missed the measured ones by 13% in the median and were mostly too high, most of all in the magnets Fe and FeSn, at 1.7 and 2.6 times the measured."}, "notes": ["BoltzTraP2 interpolated the bands from 376 irreducible k-points. The sums over the Fermi surface are at 300 K, without spin–orbit coupling. The plasma frequency is Drude's, unscreened. All electrons are taken to have one mean free path λ, which isn't calculated. Correlations that make electrons heavier are left out.", "In reality an actinide's 5f bands are much changed by spin–orbit coupling and by correlation, which are left out, so these figures are only a rough guide wherever those bands reach the Fermi level.", "These are the figures of the magnetic order that is given, and can change much with that order.", "The remaining notes are on the crystal's structure and ground state.", "Nearly all the compounds of Am from which the hull is built are copies of like elements' compounds, so a missing competing phase is likelier than usual.", "A partly filled 5f shell has several states in r²SCAN, and a calculation can end in one that is up to 0.1 eV per atom above the lowest, with another gap and another ranking of the magnetic orders. In our tests against measurement, r²SCAN bound trivalent americium too weakly, by about 0.8 eV for each Am atom, and tetravalent by 0.4. So it can make americium divalent where it really isn't.", "The ground state's moments on americium are the spins alone, without the orbital moments that spin–orbit coupling brings. In trivalent americium, the usual kind, the orbital moment cancels the spin, so americium may really have no moment.", "r²SCAN puts the filled 5f levels of americium too high and the empty ones too low, which can close a gap, and then makes its magnetic order unreliable.", "Without a U, r²SCAN can turn an insulating oxide or halide with moments into a metal.", "r²SCAN can give a metal moments that are too large, or that the real one lacks, and can choose the wrong order."], "caution": "Some of these results are doubtful; see the notes after them.", "values": {"plasma_frequency_eV": 0.19, "rms_fermi_velocity_1e5_m_per_s": 0.75, "resistivity_times_mean_free_path_1e-16_ohm_m2": null, "lowest_plasma_frequency_eV": 0.18, "highest_plasma_frequency_eV": 0.2, "resistivity_times_mean_free_path_along_best_axis_1e-16_ohm_m2": null, "resistivity_times_mean_free_path_along_worst_axis_1e-16_ohm_m2": null, "spin_polarisation_of_current_percent": 100}, "structure": {"cell": {"a": 9.981, "c": 9.629}, "sites": [["Am", "18f", 0.0485, 0.2573, 0.653], ["Mo", "3a", 0, 0, 0], ["O", "18f", 0.0339, 0.2259, 0.4015], ["O", "18f", 0.0409, 0.1835, 0.8923]], "relaxed_in": "r²SCAN", "starting_structure": "a guess, made by putting other elements into another crystal's structure, with its cell estimated from like compounds, by learned potentials and a fit to DFT's volumes"}, "ground_state": {"method": "r²SCAN", "program": "dft", "energy_above_hull_meV_per_atom": 0, "magnetic_order": "ferromagnetic"}, "notes_on_the_results": {"notes": ["The plasma frequency is 0.20 eV in the ab plane and 0.18 along c, with a root mean square of 0.19.", "The resistivity times λ is 1000 × 10⁻¹⁶ Ω m² in the ab plane and 1200 along c, with a harmonic mean of 1100. A product of over 999 isn't given as a value, since it is only rough, and the k-mesh's noise can make it far too low.", "The mean plasma frequency is 0.19 eV for the majority spin and 0.00 eV for the minority spin, which add in squares. In these sums the two spins have 0.04 and 0.00 states per eV and atom. With one relaxation time, the current's spin polarisation is 100%, in favour of the majority spin.", "A plasma frequency under 0.2 eV may be mostly the k-mesh's noise.", "In this method it has few carriers, whose number rests on a slight overlap of the bands, so these figures are only rough.", "The remaining notes are on the crystal's structure and ground state.", "The gap depends on the magnetic order: on the k-points of the final runs in r²SCAN, an order with opposed spins at +18.6 meV per Am has a gap of about 0.4 eV, where the given order has none.", "Spin–orbit coupling takes the ground state's density of states at the Fermi level from 0.08 to 0.16 per eV per atom."]}, "run_times": {"this_property": ["r²SCAN single point with band energies, 6 runs (19 atoms, 324 k-points, spin-polarised): from 58 s (bands at 50 k-points) to 2.5 min (bands at 320 k-points) on 16 vCPUs, summing to 11 min.", "BoltzTraP2, band interpolation and Boltzmann transport, 3 runs (19 atoms, 11 bands): from 5 s (50 irreducible k-points) to 7 s (376 irreducible k-points) on 4 vCPUs (Intel Xeon), summing to 17 s.", "Together these used 3.0 vCPU-hours."]}}